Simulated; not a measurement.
{"series": "Permittivity and gap: a (hkl) superlattice of perovskite SrTiO₃ and CaHfO₃, with 1 and 1 planes of cations in turn, stress-free", "what_changes": "the layers' plane", "about": "These values are gathered from the members' own records, and the series may have further members that aren't given here. A pair of members is compared in the methods that have both. The methods disagree on it if two put it in opposite orders, each by more than any stated margin, and it's otherwise too close to tell if one is within that margin. Signs are counted likewise. A percentage is null where the mean size is within the margin. Agreement between methods doesn't show that they're right.", "quantities": [{"quantity": "1000 over the static permittivity normal to the layers", "methods_and_checks": ["DFT in VASP at 0 K, in small ordered cells, from structures that the learned potential PET-MAD proposed. Each functional has its own relaxations. A ferroelectric cell's permittivity is that of one frozen domain. So a dopant or strain that makes it more polar can lower it here, and yet raise it at room temperature, by bringing the Curie point nearer. No such permittivity has a check against measurements. Of the checks against measurements that bear on such cells, r²SCAN+rVV10 passed 2 and missed 2, as the members' records say. None was of a superlattice. Undoped SrTiO₃ is slightly ferroelectric here in r²SCAN+rVV10 and PBEsol, but not in the LDA, so a change that undoes this can raise its permittivity. The real crystal isn't polar even when cold, because of its ions' quantum motion, which is left out here."], "members": [{"member": "(001)", "note": "By formal charges, its ions' shifts give a polarisation in µC/cm² of 17.9 in r²SCAN+rVV10, 19 in PBEsol and 17.7 in the LDA. Its own record lists a doubt.", "r²SCAN+rVV10": 19.3, "PBEsol": 15.4, "LDA": 15.8}, {"member": "(110)", "note": "By formal charges, its ions' shifts give a polarisation in µC/cm² of 25.1 in r²SCAN+rVV10, 26.2 in PBEsol and 25.9 in the LDA. Its own record lists a doubt.", "r²SCAN+rVV10": 23.9, "PBEsol": 21.2, "LDA": 22.5}, {"member": "(111)", "note": "By formal charges, its ions' shifts give a polarisation in µC/cm² of 2.5 in r²SCAN+rVV10, 2.8 in PBEsol and 2.8 in the LDA. Its own record lists a doubt.", "r²SCAN+rVV10": 21.7, "PBEsol": 19.3, "LDA": 22.5}], "agreement": {"margin": 0.4, "all methods": {"on_each_member's_sign": {"agree": 3, "disagree": 0}, "on_each_pair's_order": {"agree": 2, "disagree": 0, "too_close_to_tell": 1}}, "PBEsol against r²SCAN+rVV10": {"on_each_member's_sign": {"agree": 3, "disagree": 0}, "on_each_pair's_order": {"agree": 3, "disagree": 0}, "mean_difference": -3.0, "mean_absolute_difference_as_percent_of_the_mean_size": 13.9, "mean_absolute_difference_in_changes_between_members_as_percent_of_their_mean_size": 32.6}, "LDA against r²SCAN+rVV10": {"on_each_member's_sign": {"agree": 3, "disagree": 0}, "on_each_pair's_order": {"agree": 2, "disagree": 0, "too_close_to_tell": 1}, "mean_difference": -1.37, "mean_absolute_difference_as_percent_of_the_mean_size": 8.8, "mean_absolute_difference_in_changes_between_members_as_percent_of_their_mean_size": 93.5}}}, {"quantity": "1000 over the mean static permittivity", "methods_and_checks": ["DFT in VASP at 0 K, in small ordered cells, from structures that the learned potential PET-MAD proposed. Each functional has its own relaxations. A ferroelectric cell's permittivity is that of one frozen domain. So a dopant or strain that makes it more polar can lower it here, and yet raise it at room temperature, by bringing the Curie point nearer. No such permittivity has a check against measurements. Of the checks against measurements that bear on such cells, r²SCAN+rVV10 passed 2 and missed 2, as the members' records say. None was of a superlattice. Undoped SrTiO₃ is slightly ferroelectric here in r²SCAN+rVV10 and PBEsol, but not in the LDA, so a change that undoes this can raise its permittivity. The real crystal isn't polar even when cold, because of its ions' quantum motion, which is left out here."], "members": [{"member": "(001)", "note": "By formal charges, its ions' shifts give a polarisation in µC/cm² of 17.9 in r²SCAN+rVV10, 19 in PBEsol and 17.7 in the LDA. Its own record lists a doubt.", "r²SCAN+rVV10": 22.4, "PBEsol": 19.5, "LDA": 18.5}, {"member": "(110)", "note": "By formal charges, its ions' shifts give a polarisation in µC/cm² of 25.1 in r²SCAN+rVV10, 26.2 in PBEsol and 25.9 in the LDA. Its own record lists a doubt.", "r²SCAN+rVV10": 29.6, "PBEsol": 27.0, "LDA": 28.6}, {"member": "(111)", "note": "By formal charges, its ions' shifts give a polarisation in µC/cm² of 2.5 in r²SCAN+rVV10, 2.8 in PBEsol and 2.8 in the LDA. Its own record lists a doubt.", "r²SCAN+rVV10": 21.3, "PBEsol": 18.9, "LDA": 22.1}], "agreement": {"margin": 0.4, "all methods": {"on_each_member's_sign": {"agree": 3, "disagree": 0}, "on_each_pair's_order": {"agree": 2, "disagree": 1}}, "PBEsol against r²SCAN+rVV10": {"on_each_member's_sign": {"agree": 3, "disagree": 0}, "on_each_pair's_order": {"agree": 3, "disagree": 0}, "mean_difference": -2.63, "mean_absolute_difference_as_percent_of_the_mean_size": 10.8, "mean_absolute_difference_in_changes_between_members_as_percent_of_their_mean_size": 6.0}, "LDA against r²SCAN+rVV10": {"on_each_member's_sign": {"agree": 3, "disagree": 0}, "on_each_pair's_order": {"agree": 2, "disagree": 1}, "mean_difference": -1.37, "mean_absolute_difference_as_percent_of_the_mean_size": 7.8, "mean_absolute_difference_in_changes_between_members_as_percent_of_their_mean_size": 56.6}}}, {"quantity": "the permittivity between fields of ±1 MV/cm normal to the layers", "methods_and_checks": ["DFT in VASP at 0 K, in small ordered cells, from structures that the learned potential PET-MAD proposed. Each functional has its own relaxations. Of the checks against measurements that bear on such cells, r²SCAN+rVV10 passed none and missed 1, as the members' records say. None was of a superlattice."], "members": [{"member": "(001)", "note": "Its own record lists a doubt.", "r²SCAN+rVV10": 51.7, "PBEsol": 65.2, "LDA": 63.8}, {"member": "(110)", "note": "Its own record lists a doubt.", "r²SCAN+rVV10": 41.7, "PBEsol": 46.8, "LDA": 44.2}, {"member": "(111)", "note": "Its own record lists a doubt.", "r²SCAN+rVV10": 45.9, "PBEsol": 51.8, "LDA": 44.2}], "agreement": {"margin": 1.6, "all methods": {"on_each_member's_sign": {"agree": 3, "disagree": 0}, "on_each_pair's_order": {"agree": 2, "disagree": 0, "too_close_to_tell": 1}}, "PBEsol against r²SCAN+rVV10": {"on_each_member's_sign": {"agree": 3, "disagree": 0}, "on_each_pair's_order": {"agree": 3, "disagree": 0}, "mean_difference": 8.17, "mean_absolute_difference_as_percent_of_the_mean_size": 17.6, "mean_absolute_difference_in_changes_between_members_as_percent_of_their_mean_size": 84.0}, "LDA against r²SCAN+rVV10": {"on_each_member's_sign": {"agree": 3, "disagree": 0}, "on_each_pair's_order": {"agree": 2, "disagree": 0, "too_close_to_tell": 1}, "mean_difference": 4.3, "mean_absolute_difference_as_percent_of_the_mean_size": 11.7, "mean_absolute_difference_in_changes_between_members_as_percent_of_their_mean_size": 138.0}}}, {"quantity": "the gap, in eV", "methods_and_checks": ["DFT in VASP at 0 K, in small ordered cells, from structures that the learned potential PET-MAD proposed. Each functional has its own relaxations, but for the hybrids and any G₀W₀, which are on the r²SCAN+rVV10 structures. Of the checks against measurements that bear on such cells, HSE06 passed 1 and missed none, as the members' records say. None was of a superlattice."], "members": [{"member": "(001)", "note": "Its own record lists a doubt.", "r²SCAN+rVV10": 3.17, "PBEsol": 2.8, "LDA": 2.62, "HSE06": 4.34, "dielectric-dependent hybrid": 4.6}, {"member": "(110)", "note": "Its own record lists a doubt.", "r²SCAN+rVV10": 3.52, "PBEsol": 3.08, "LDA": 3.06, "HSE06": 4.73, "dielectric-dependent hybrid": 5.03}, {"member": "(111)", "note": "Its own record lists a doubt.", "r²SCAN+rVV10": 3.43, "PBEsol": 2.98, "LDA": 2.98, "HSE06": 4.61, "dielectric-dependent hybrid": 4.79}], "agreement": {"margin": 0.02, "all methods": {"on_each_member's_sign": {"agree": 3, "disagree": 0}, "on_each_pair's_order": {"agree": 3, "disagree": 0}}, "PBEsol against r²SCAN+rVV10": {"on_each_member's_sign": {"agree": 3, "disagree": 0}, "on_each_pair's_order": {"agree": 3, "disagree": 0}, "mean_difference": -0.42, "mean_absolute_difference_as_percent_of_the_mean_size": 12.5, "mean_absolute_difference_in_changes_between_members_as_percent_of_their_mean_size": 22.9}, "LDA against r²SCAN+rVV10": {"on_each_member's_sign": {"agree": 3, "disagree": 0}, "on_each_pair's_order": {"agree": 3, "disagree": 0}, "mean_difference": -0.487, "mean_absolute_difference_as_percent_of_the_mean_size": 14.4, "mean_absolute_difference_in_changes_between_members_as_percent_of_their_mean_size": 28.6}, "HSE06 against r²SCAN+rVV10": {"on_each_member's_sign": {"agree": 3, "disagree": 0}, "on_each_pair's_order": {"agree": 3, "disagree": 0}, "mean_difference": 1.19, "mean_absolute_difference_as_percent_of_the_mean_size": 35.2, "mean_absolute_difference_in_changes_between_members_as_percent_of_their_mean_size": 11.4}, "dielectric-dependent hybrid against r²SCAN+rVV10": {"on_each_member's_sign": {"agree": 3, "disagree": 0}, "on_each_pair's_order": {"agree": 3, "disagree": 0}, "mean_difference": 1.43, "mean_absolute_difference_as_percent_of_the_mean_size": 42.5, "mean_absolute_difference_in_changes_between_members_as_percent_of_their_mean_size": 42.9}}}]}